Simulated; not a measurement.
{"formula": "VMo4Si3", "space_group": "I4/mcm", "property": "Bader charges", "method": {"name": "r²SCAN, with Bader's analysis of the density", "program": "our DFT code", "known_error": "In our tests on over 100 crystals, our DFT code's and VASP's mean charges of an element differed by 0.01 e in the median, and by about 0.3 e at most, in perchlorates, where our DFT code's match a calculation with all the electrons."}, "notes": ["Sites are numbered by element in the order of the structure's list, and are given only where an element's atoms differ by 0.05 e or more.", "A Bader charge is not an oxidation state: in a salt it's usually smaller, and in an alloy it also counts how the atoms share the space.", "Our own script averages the atoms' charges, and gives any maximum of the density on a bond between two like atoms of a non-metal or metalloid to those atoms.", "Electrons between the atoms, as in an electride, count as an atom's unless the density has a maximum there."], "structure": {"cell": {"a": 9.611, "c": 4.809}, "sites": [["V", "4b", 0, 0.5, 0.25], ["Mo", "16k", 0.0784, 0.2257, 0], ["Si", "4a", 0, 0, 0.25], ["Si", "8h", 0.1625, 0.6625, 0]], "relaxed_in": "r²SCAN", "starting_structure": "a calculated one from the Materials Project"}, "values": {"mean_charges_e": {"V": 0.79, "Mo": 0.31, "Si": -0.68}, "charges_of_unlike_sites_e": {"Si1": -0.56, "Si2": -0.74}, "mean_basin_volumes_Å3": {"V": 10.1, "Mo": 14.6, "Si": 14.2}}, "ground_state": {"method": "r²SCAN", "program": "our DFT code", "energy_above_hull_meV_per_atom": 0, "magnetic_order": "none"}, "run_times": {"this_property": ["Our DFT code, r²SCAN single point with Bader charges (16 atoms, 375 k-points): 38 s on 4 vCPUs (AMD EPYC)."]}}